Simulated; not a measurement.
{"property": "local vibrational modes of a defect", "host": "bulk 2H-WSe₂", "formula": "WSe2", "defect": "O on a site of Se paired with P on a site of Se", "symbol": "O_Se–P_Se", "charge": "-1", "space_group_of_the_host": "P6_3/mmc", "series": ["Local modes of O on a site of Se paired with another defect, in bulk 2H-WSe₂", "Local modes of O_Se–P_Se in bulk 2H-WSe₂, by charge", "Local modes of O_Se–P_Se(-1) across hosts"], "method": "Every value is calculated by DFT, and not measured, in the plane-wave PAW program VASP 6.6.1, and is in the meta-GGA r²SCAN unless it's under another method's name. The cell has 72 sites, on the measured lattice (Schutte et al., Journal of Solid State Chemistry, 1987, doi:10.1016/0022-4596(87)90057-0), with one mean-value k-point, a cutoff of 500 eV and the PAW files O_GW_new, P_GW, Se_GW and W_sv_GW. Its charge has a uniform background, and its forces no correction for that. Each run began with a rough one in PBEsol, from neutral atoms, whose mismatch in charge can set off a BRMIX warning there. The form and spin that it starts from were the lowest at this charge in HSE06, in a search of many sites, shapes and spins in our DFT code, on an earlier build, in which this charge is stable for some Fermi levels. That leaves out states whose carrier spreads into the host's bands. Such a search misses a lower form in about 4% of cases. r²SCAN relaxed that start, and moved each light atom (O#1 and P#2) by ±0.02 Å along three axes. The other force constants began as the perfect supercell's in r²SCAN, with guessed springs for new bonds. Those that a local mode needs were then calculated, by further moves along it, until at least 95% of it lay along calculated moves. That analysis is by our own code. To compare methods, the screened hybrid HSE06 and the GGAs PBEsol and RPBE were each set to relax the defect in that cell, and to move it there along the highest of those modes, up to three (only the highest of a degenerate set), allowing for a small change in their shape. All keep that one lattice. Each method's own would change its values. There is no dispersion term, spin–orbit coupling, temperature or zero-point expansion of the lattice.", "lab_check": "For modes of heavier atoms, r²SCAN passed a check against 45 measured lines in semiconductors, with none in an oxide. It found no mode for one. Its harmonic values of the rest were 2.0% off on average and 9% at worst, and its changes between defects in one host were 8% off, with the right sign in 269 of the 270 that were over 3%. HSE06 was about 2% off, and PBEsol and RPBE 3 to 4% too low. Over both H and heavier atoms, 45 isotope shifts were 4.6% off. Most of the measured lines were read in abstracts, reviews and tables, and no mode in a gap of the host's bands was among them.", "known_error": "In 95 defects in oxides, nitrides and other crystals with wide gaps, a cell of about twice this size changed local modes by 0.5% on average and 2.6% at most, but for one that relaxed otherwise. A 2×2×2 k-mesh changed those of about 120 defects by 0.2% on average and 3% at most. Harder PAW files at 950 eV changed 115 defects' modes by 0.5% on average and 7% at most. Moving every atom changed three defects' by at most 0.2%. A mode near a band's edge can count as local in one cell and not in another, and one can be missed if it's weakly localised, above all in a gap, or if it lies mostly on a displaced neighbour. Under 1,000 cm⁻¹ HSE06's values, which come from its forces, are now and then rough. ", "definitions": "A local mode here lies outside the perfect crystal's phonon bands (over 1% above their top, or in a gap and 2.5% clear of them), and has at least 30% of its kinetic energy on the light atoms and their neighbours. The defect's other atoms may have modes of their own, which are given apart, and only where they were calculated and lie over 2% above the bands. The point group is that of the atoms within about 3 Å of the defect, to 0.05 Å. Modes that it makes degenerate are given as one, at their mean, since the cell's shape and its k-points can split them, and can lower the point group too. Wavenumbers are harmonic unless they're called anharmonic, and are for each element's commonest isotope. Whether a mode shows in infrared absorption or Raman scattering isn't calculated. A light atom's force constants and own wavenumbers are with every other atom held, along its three principal axes, and aren't lines of a spectrum. Its quartiles are those of the wavenumbers among which its kinetic energy along that axis is shared once all atoms move. Inside the host's bands these are rough, since they rest mostly on the perfect crystal's force constants, and are no sharp lines. A small v is a vacancy.", "structure_in_r²SCAN": {"shape": "One O lies 0.60 Å from a 3-fold site of Se, with 3 W at 2.07 Å. One P lies on a 3-fold site of Se, with 3 W at 2.43 Å and 1 O at 2.81 Å. Those two atoms are 2.81 Å apart.", "point_group": "C3v", "atoms_Å": {"O#1": "0.000 0.000 0.000", "P#2": "0.004 -0.001 -2.805", "W#3": "-0.004 1.746 -1.110", "W#4": "1.513 -0.877 -1.107", "W#5": "-1.512 -0.873 -1.113"}, "largest_force_left_eV/Å": 0.004}, "electrons_in_r²SCAN": {"net_spin_μB": 0, "least_gap_within_one_spin_at_the_k_point_eV": 1.6, "energies_of_other_net_spins_above_it_unrelaxed_eV": {"2 μB": 1.59}}, "top_of_the_host's_phonon_bands_in_r²SCAN": "313 cm⁻¹, from the force constants of a perfect cell of 120 sites. Those lack the long-range field of the longest longitudinal optical waves, which may lie higher, or in a gap. Without that field a gap among the optical bands can also close, and a mode in it then isn't listed.", "local_modes": [{"r²SCAN_wavenumber_cm⁻¹": 552, "degeneracy": 1, "lies": "76% above the host's phonon bands", "shares_of_its_kinetic_energy": {"O#1": 0.89, "P#2": 0.07}, "moves_for_a_longest_of_1": {"O#1": "-0.01 0.00 1.00", "P#2": "0.00 0.00 -0.20"}, "changes_of_bonds_with_those_moves": {"O#1–W#3": 0.57, "O#1–W#4": 0.58, "O#1–W#5": 0.56, "P#2–W#5": 0.14, "P#2–W#3": 0.14, "P#2–W#4": 0.14, "O#1–P#2": 1.2}, "direction_of_O#1's_move": "1° from the c axis", "isotopes_in_r²SCAN": [{"change": "¹⁸O in place of ¹⁶O at O#1", "wavenumber_cm⁻¹": 524, "shift_cm⁻¹": -27.9}], "by_method_cm⁻¹": {"r²SCAN": 552, "HSE06": 559, "PBEsol": 534, "RPBE": 528}, "methods'_range_as_%_of_their_mean": 5.6}, {"r²SCAN_wavenumber_cm⁻¹": 478, "degeneracy": 2, "split_in_this_cell_into_cm⁻¹": [479, 476], "lies": "53% above the host's phonon bands", "shares_of_its_kinetic_energy": {"O#1": 0.96}, "isotopes_in_r²SCAN": [{"change": "¹⁸O in place of ¹⁶O at O#1", "wavenumber_cm⁻¹": 451, "shift_cm⁻¹": -26.1}], "by_method_cm⁻¹": {"r²SCAN": 479, "HSE06": 488, "PBEsol": 474, "RPBE": 460}, "methods'_range_as_%_of_their_mean": 5.8}, {"r²SCAN_wavenumber_cm⁻¹": 403, "degeneracy": 1, "lies": "29% above the host's phonon bands", "shares_of_its_kinetic_energy": {"P#2": 0.82, "O#1": 0.04, "W#4": 0.04, "W#3": 0.04, "W#5": 0.04}, "moves_for_a_longest_of_1": {"O#1": "0.00 0.00 -0.32", "P#2": "0.01 0.00 -1.00", "W#3": "0.00 0.02 0.09", "W#4": "0.02 -0.01 0.09", "W#5": "-0.02 -0.01 0.09"}, "changes_of_bonds_with_those_moves": {"O#1–W#3": -0.2, "O#1–W#4": -0.2, "O#1–W#5": -0.2, "P#2–W#5": 0.77, "P#2–W#3": 0.77, "P#2–W#4": 0.77, "O#1–P#2": 0.68}, "direction_of_P#2's_move": "0° from the c axis", "isotopes_in_r²SCAN": [{"change": "¹⁸O in place of ¹⁶O at O#1", "wavenumber_cm⁻¹": 401, "shift_cm⁻¹": -1.3}], "by_method_cm⁻¹": {"r²SCAN": 403, "HSE06": 412, "PBEsol": 388, "RPBE": 390}, "methods'_range_as_%_of_their_mean": 5.9}, {"r²SCAN_wavenumber_cm⁻¹": 326, "degeneracy": 2, "split_in_this_cell_into_cm⁻¹": [328, 325], "lies": "4% above the host's phonon bands, but so near them that the longest longitudinal optical waves, which the cell lacks, may reach it", "shares_of_its_kinetic_energy": {"P#2": 0.87, "W#5": 0.04, "W#3": 0.04, "W#4": 0.03}}, {"r²SCAN_wavenumber_cm⁻¹": 164, "degeneracy": 1, "lies": "in the gap between the host's phonon bands, from 147 to 175 cm⁻¹", "motion": "It's mostly a motion of other atoms, with under a tenth of its kinetic energy on O#1 and P#2.", "shares_of_its_kinetic_energy": {"W#4": 0.23, "W#3": 0.22, "W#5": 0.21}, "moves_for_a_longest_of_1": {"O#1": "0.00 0.00 0.68", "P#2": "-0.01 -0.01 -0.54", "W#3": "0.07 -0.97 0.00", "W#4": "-0.85 0.52 0.02", "W#5": "0.82 0.45 0.02"}, "changes_of_bonds_with_those_moves": {"O#1–W#3": -0.46, "O#1–W#4": -0.49, "O#1–W#5": -0.44, "P#2–W#5": -0.3, "P#2–W#3": -0.32, "P#2–W#4": -0.33, "O#1–P#2": 1.22}}], "light_atoms_in_r²SCAN": [{"atom": "O#1", "neighbours_Å": {"W#3": 2.069, "W#4": 2.07, "W#5": 2.071}, "principal_axes": [{"axis": "-0.01 0.00 1.00", "force_constant_eV/Å²": 16.6, "own_wavenumber_cm⁻¹": 531, "quartiles_cm⁻¹": [550, 550, 550]}, {"axis": "-0.63 0.78 0.00", "force_constant_eV/Å²": 13.0, "own_wavenumber_cm⁻¹": 470, "quartiles_cm⁻¹": [480, 480, 480]}, {"axis": "0.78 0.63 0.01", "force_constant_eV/Å²": 12.8, "own_wavenumber_cm⁻¹": 467, "quartiles_cm⁻¹": [480, 480, 480]}]}, {"atom": "P#2", "neighbours_Å": {"W#5": 2.434, "W#3": 2.434, "W#4": 2.435, "O#1": 2.805}, "principal_axes": [{"axis": "-0.01 0.00 1.00", "force_constant_eV/Å²": 18.0, "own_wavenumber_cm⁻¹": 398, "quartiles_cm⁻¹": [400, 400, 400]}, {"axis": "-0.70 0.71 -0.01", "force_constant_eV/Å²": 11.1, "own_wavenumber_cm⁻¹": 313, "quartiles_cm⁻¹": [330, 330, 330]}, {"axis": "0.71 0.70 0.01", "force_constant_eV/Å²": 10.9, "own_wavenumber_cm⁻¹": 309, "quartiles_cm⁻¹": [320, 320, 320]}]}], "bonds_by_method_Å": {"mean from O#1 to W#3, W#4 and W#5": {"r²SCAN": 2.07, "HSE06": 2.062, "PBEsol": 2.068, "RPBE": 2.09}, "mean from P#2 to W#5, W#3 and W#4": {"r²SCAN": 2.434, "HSE06": 2.431, "PBEsol": 2.444, "RPBE": 2.452}}, "host_crystal": {"primitive_cell_Å": ["3.2820 0.0000 0.0000", "-1.6410 2.8423 0.0000", "0.0000 0.0000 12.9600"], "supercell_matrices": {"72 sites": [[-2, 2, 0], [-4, -2, 0], [1, 0, 1]]}}, "run_times": ["r²SCAN relaxation, force constants and local modes, in VASP, in the small cell (72 atoms): 1,902 s on 32 vCPUs (AMD EPYC).", "HSE06 relaxation and displacements, in VASP, in the small cell (72 atoms): 6,807 s on 32 vCPUs (Intel Xeon).", "PBEsol relaxation and displacements, in VASP, in the small cell (72 atoms): 708 s on 16 vCPUs (AMD EPYC).", "RPBE relaxation and displacements, in VASP, in the small cell (72 atoms): 677 s on 16 vCPUs (AMD EPYC).", "r²SCAN single point at another spin, in VASP, in the small cell (72 atoms): 169 s on 32 vCPUs (AMD EPYC)."]}